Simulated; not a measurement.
{"formula": "Cs2KMg2H7", "space_group": "I4/mmm", "property": "spin–orbit splittings at the band edges", "method": {"name": "r²SCAN with spin–orbit coupling", "program": "dft", "known_error": "In our tests on 11 semiconductors with no atom heavier than tellurium, r²SCAN's split-off energies were typically 5% under the measured ones (in Carrier and Wei, arXiv:cond-mat/0403409), while its gaps are usually too narrow, and its spin splittings have had only one test against measurement (Sakano et al., arXiv:1205.3005)."}, "notes": ["The bands, and so the gap, were made self-consistent with spin–orbit coupling, with no atom moved.", "The crystal has an inversion, which with time reversal keeps every level twofold, so no band's spins are split.", "Coordinates of k are in the reciprocal axes of the conventional cell.", "The remaining notes are on the crystal's structure and ground state.", "The gap in r²SCAN is typically 20 to 30% too narrow, by our tests."], "structure": {"cell": {"a": 4.169, "c": 22.845}, "sites": [["Cs", "4e", 0, 0, 0.1828], ["K", "2a", 0, 0, 0], ["Mg", "4e", 0, 0, 0.4147], ["H", "2b", 0, 0, 0.5], ["H", "4e", 0, 0, 0.3296], ["H", "8g", 0, 0.5, 0.0853]], "relaxed_in": "r²SCAN", "starting_structure": "a calculated one from the Alexandria database"}, "values": {"r²SCAN_gap_without_the_coupling_eV": 3.77, "r²SCAN_gap_with_the_coupling_eV": 3.77, "valence_top_at": "near k = (0.46, 0, 0)", "conduction_bottom_at": "near k = (0.26, 0.26, 0)", "valence_spin_splitting_meV": 0, "valence_spin_splitting_coefficient_α_eV_Å": 0, "conduction_spin_splitting_meV": 0, "conduction_spin_splitting_coefficient_α_eV_Å": 0}, "ground_state": {"method": "r²SCAN", "program": "dft", "energy_above_hull_meV_per_atom": 15, "magnetic_order": "none"}, "notes_on_the_results": {"notes": ["Without the coupling, neither edge is a threefold level that lies clear of the other bands, so no split-off energy is given."]}, "run_times": {"this_property": ["r²SCAN+SOC single point with band energies (12 atoms, 49 k-points, with a search for the band edges over many further k-points): 8 s on 16 vCPUs (Intel Xeon)."]}}